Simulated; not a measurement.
{"formula": "Na2CaNpO4", "space_group": "P2/m", "property": "Mössbauer parameters", "of": {"nucleus": "237Np"}, "method": {"name": "r²SCAN", "program": "dft", "known_error": "In our tests its isomer shifts missed 6 measured ones by 6 mm/s on average, of a range of 92."}, "notes": ["The parameters are for atoms at rest. They are calculated with harder PAW data than usual. Velocities are for the γ ray of 59.54 keV. They are calculated without the U, on the structure and in the magnetic order that r²SCAN+U gave. The coupling is eQVzz, for the ground level's tabulated quadrupole moment Q of +3886 mb (Stone, IAEA, INDC(NDS)-0833, 2021).", "The isomer shift is against NpAl₂, from the density at the nucleus by a straight line that is fitted to the measured shifts of 6 sites. So few sites, of which only one is in a metal, make the known error itself unsure. The one of Np(VI) was missed by 16 mm/s when it was left out of the fit. We haven't compared this nucleus's calculated couplings with measured ones.", "Spin–orbit coupling is left out, which can move the gradients at and beside Np. In our tests it moved some heavy elements' by next to nothing, and Bi's in Bi₂Se₃ by over half.", "The gradients are those of the magnetic state, whose order, uneven filling of the orbitals or slight distortion can give a site a gradient or an asymmetry that the structure's symmetry forbids.", "The remaining notes are on the crystal's structure and ground state.", "The ground state's moments on neptunium are the spins alone, without the orbital moments that spin–orbit coupling brings. The real moments on neptunium, and their order, may be quite different, or they may vanish.", "r²SCAN+U can choose the wrong magnetic order, or give one to a crystal that really has none."], "caution": "The crystal's structure or ground state is in some doubt; see the notes after the results.", "structure": {"cell": {"a": 5.819, "b": 3.483, "c": 5.926, "beta": 109.18}, "sites": [["Na", "1a", 0, 0, 0], ["Na", "1f", 0, 0.5, 0.5], ["Ca", "1e", 0.5, 0.5, 0], ["Np", "1g", 0.5, 0, 0.5], ["O", "2m", 0.2872, 0, 0.7438], ["O", "2n", 0.2807, 0.5, 0.2723]], "relaxed_in": "r²SCAN+U (U = 1 eV on Np)", "starting_structure": "a calculated one from the Alexandria database"}, "values": {"sites": {"Np": {"isomer_shift_mm_per_s": -8, "quadrupole_coupling_mm_per_s": null}}}, "ground_state": {"method": "r²SCAN+U", "program": "dft", "energy_above_hull_meV_per_atom": 9, "magnetic_order": "ferromagnetic", "kind_of_order_is_decided_in_this_method": false}, "notes_on_the_results": {"notes": ["At Np the calculation gives a quadrupole coupling eQVzz of +63.39 mm/s, from Vzz = +32.4 at 71° to its shortest bond (to O) and η = 0.11, with Vzz in 10²¹ V/m².", "No quadrupole coupling is given as a value, since the f shell may be partly filled, and this calculation can't be relied on for which of its orbitals are filled.", "No hyperfine field is given, since at Np it usually comes mostly from the 5f electrons' orbital moment, which needs spin–orbit coupling.", "The remaining notes are on the crystal's structure and ground state.", "The magnetic order is undecided, since the lowest states are too close to rank with confidence.", "The gap depends on the order: in r²SCAN+U and on the same k-points, another state, with opposed spins and no net moment, has a gap that is 0.34 eV wider.", "The electrons with a U may settle in several states, and this is the lowest that a search found in this cell."]}, "run_times": {"this_property": ["r²SCAN single point (8 atoms, 80 k-points, spin-polarised): 28 s on 4 vCPUs (Intel Xeon).", "r²SCAN single point (8 atoms, 336 k-points, spin-polarised): 25 s on 16 vCPUs (Intel Xeon).", "r²SCAN single point with electric field gradients (8 atoms, 336 k-points, spin-polarised, 800 eV cutoff): 50 s on 16 vCPUs (Intel Xeon).", "Together these used 22 vCPU-minutes."]}}